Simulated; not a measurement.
{"formula": "InGaO3", "space_group": "R-3", "property": "band gap", "method": {"name": "HSE06, without phonons or spin–orbit coupling, but for the values that name the coupling", "program": "dft", "known_error": "In our tests on 31 oxides and halides of Zn, Cd, Ga, In, Ge, Sn or Sb, HSE06's gap was nearly always narrower than the measured one, by 0.55 eV on average."}, "notes": ["HSE06's band edges were sought on its k-mesh, at points where the ground state's bands lie at or near their edges, and where its own levels pointed to a narrower gap. So a place that symmetry doesn't fix is usually taken from those bands, and is only rough.", "Coordinates of k are in the reciprocal axes of the conventional cell."], "values": {"band_gap_eV": 3.42, "gap_type": "indirect", "valence_top_at": "near k = (0.33, −0.12, 0.19)", "conduction_bottom_at": "Γ", "least_direct_gap_eV": 3.58, "least_direct_gap_at": "Γ", "band_gap_with_spin_orbit_eV": 3.42}, "measured": ["Measured on GaInO3 (β-Ga2O3 type, C2/m): band gap 3.3 eV (approximate)."], "structure": {"cell": {"a": 5.226, "c": 14.113}, "sites": [["In", "6c", 0, 0, 0.1382], ["Ga", "6c", 0, 0, 0.3504], ["O", "18f", 0.0223, 0.3797, 0.9216]], "relaxed_in": "r²SCAN", "starting_structure": "a calculated one from the Alexandria database"}, "ground_state": {"method": "r²SCAN", "program": "dft", "energy_above_hull_meV_per_atom": 44, "band_gap_eV": 2.43, "magnetic_order": "none"}, "notes_on_the_results": {"notes": ["Spin–orbit coupling doesn't change the gap in r²SCAN on this structure, and so is taken not to change HSE06's.", "The remaining notes are on the crystal's structure and ground state.", "The crystal lies 44 meV per atom above another structure of this formula, a measured one (COD 4031807) in space group P6_3/mmc."]}, "run_times": {"this_property": ["HSE06 single point with band energies (10 atoms, 98 k-points, bands at 4 k-points): 11 s on 16 vCPUs (AMD EPYC).", "r²SCAN+SOC single point with band energies (10 atoms, 98 k-points, with a search for the band edges over many further k-points): 8 s on 16 vCPUs (AMD EPYC).", "Together these used 5.1 vCPU-minutes.", "Of these, the runs added for a study of the band edges with spin–orbit coupling (methods run: r²SCAN+SOC) used 2.1 vCPU-minutes.", "A calculation may also rest on runs that weren't added for it."]}}